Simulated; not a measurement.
{"formula": "ScAg", "space_group": "Pm-3m", "property": "orbital make-up of the electronic states", "method": {"name": "r²SCAN, with Löwdin's projections of the states", "program": "our DFT code", "known_error": "In our tests on 61 crystals, our DFT code and VASP agreed within 0.05 eV on a centre and 1 point on a share nine times in ten, but another choice of orbitals often changes a share by 10 to 60% of itself, and typically moves a centre by 0.1 eV, or by 0.3 for an early metal's d and 0.7 for a metal's p."}, "notes": ["Our DFT code projects the states on free atoms' orbitals, made orthogonal by Löwdin's method, and our own script averages over energy, so counts and shares are approximate.", "A shell's centre is the mean energy of the middle 80% of its filled states, over all its element's atoms, and its marks are the means around their 10% and 90% points. Its count includes its share of the bonds, so a formally empty shell has one too.", "Energies are from the Fermi level, and states are counted down to −12 eV, or −17 for Sc 3d. A shell may have gaps between its marks, so its centre is a mean and needn't be a level. Weight in a distant band can pull a mark far out, and the centre too.", "Densities of states are of both spins, and are converged to about 5%, except beside narrow peaks and in dips. Those at the Fermi level are averaged over about 0.1 eV, so beside a steep edge they take in its tail.", "The rest of the states lies in shells that aren't named, such as most elements' outer s, or in no orbital, as between the atoms. Most metals' empty p shells aren't projected on, so their neighbours' counts and shares take in part of that weight.", "The d shell of Sc is wide enough to take in part of the neighbours' states, so its weight in the filled states and at the Fermi level can be too high."], "structure": {"cell": {"a": 3.415}, "sites": [["Sc", "1a", 0, 0, 0], ["Ag", "1b", 0.5, 0.5, 0.5]], "relaxed_in": "r²SCAN", "starting_structure": "a calculated one from the Open Quantum Materials Database"}, "values": {"filled_shells": {"Sc 3d": {"electrons_per_atom": 1.8, "centre_eV": -1.76, "lower_mark_eV": -5.4, "upper_mark_eV": -0.2}, "Ag 4d": {"electrons_per_atom": 9.7, "centre_eV": -5.36, "lower_mark_eV": -5.8, "upper_mark_eV": -4.7}}, "states_at_the_fermi_level_per_eV_per_atom": 0.68, "mean_states_per_eV_per_atom_in_ranges_from_the_fermi_level": {"−1.5 to 0 eV": 0.59, "−0.3 to 0 eV": 0.65, "0 to 0.3 eV": 0.77, "0 to 1.5 eV": 1.15}, "shares_at_the_fermi_level_percent": {"Sc 3d": 65, "Ag 4d": 5, "the rest": 30}, "states_at_the_fermi_level_per_eV_per_atom_of_its_element": {"Sc 3d": 0.89, "Ag 4d": 0.063}}, "ground_state": {"method": "r²SCAN", "program": "our DFT code", "energy_above_hull_meV_per_atom": 0, "magnetic_order": "none"}, "notes_on_the_results": {"notes": ["Within 1.5 eV of the Fermi level the density of states, per eV and atom and averaged over about 0.1 eV, is highest (2.45) at +0.55 eV. It stays above half of that from +0.33 to +0.68 eV. Within 1.5 eV of the Fermi level it is lowest (0.16) at +0.85 eV.", "The remaining notes are on the crystal's structure and ground state.", "The crystal's relaxation began in space group Pmma with 4 atoms in the primitive cell, and ended within 0.03 Å of the higher symmetry of space group Pm-3m."]}, "run_times": {"this_property": ["Our DFT code, r²SCAN single point with density of states (2 atoms, 10×10×10 k-mesh, 19×19×19 k-mesh for the density of states): 5 s on 4 vCPUs (AMD EPYC)."]}}